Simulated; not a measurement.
{"fragment": "MoI4", "formula": "MoI4", "face": "β-Mo₂N(001)", "about": "Part of a network of reactions for the thermal atomic layer deposition of Mo2N on itself. The slab was cut from the crystal at rev-vdW-DF2's lattice (a = 4.244, c = 7.987 Å), and is 10.3 Å thick, with its lowest 67% of atoms held and Mo and N outermost. In rev-vdW-DF2 it had the lowest surface energy of 12 endings with the film's own formula, of 8 low-index faces that aren't polar, each in its smallest cell. In rev-vdW-DF2's tests of this slab with Cl, CO and an adatom, a finer k-mesh than the energies' moved an energy of adsorption by up to 0.03 eV (1.3%), a wider cell (where the site was the same) by 0.01 eV (0.4%), and more held layers by 0.01 eV (0.6%), where the percentages are of those energies' mean size. In rev-vdW-DF2 3.5% of the bulk crystal's phonon modes are imaginary, down to 125i cm⁻¹, so it may distort, though this slab didn't. By that functional's static energies this ending would take up more N wherever the film is stable, so a lone fragment here binds to a face that would probably be partly covered. Vibrations are taken on a rigid slab, so by the reduced mass the stretch of a bond to one of its N, other than H's, can be a quarter or more too low. The film is taken to be this form of the crystal, though it may grow in another, or be amorphous.", "method": "Plane-wave PAW DFT. rev-vdW-DF2 made the structures and vibrations, from starts that learned potentials proposed, and r²SCAN+rVV10, optB88-vdW and RPBE are single points on those structures. optB88-vdW is close kin to rev-vdW-DF2, so their agreement shows little, and RPBE has no dispersion, so it binds large fragments too weakly. A star marks what is adsorbed. Each fragment is alone in its cell on a clean face, where a film that grows is crowded and rough. Energies are electronic, with no zero-point energy unless they say so. The slab is Mo72N36, with its lowest 72 atoms held, in a cell of 1.08 nm² by 25 Å, with a dipole correction. Its k-mesh is 2×2 shifted for structures and 3×3 shifted for energies, which are extrapolated from a Gaussian smearing of 0.2 eV. Each energy had a search for lower electronic states. rev-vdW-DF2's also tested for a magnet, and the other methods have spin only where it found one. Free molecules and solids were relaxed in rev-vdW-DF2 too, in cells and meshes of their own, and each method has one cutoff for them and the slab. Atoms count as bonded within 1.22 times the sum of their covalent radii plus 0.1 Å, and hollows of different stacking aren't told apart. Wavenumbers are with the slab held still, so by the reduced mass the stretch of a bond to one of its atoms is too low, by up to about half where that atom is much the lighter.", "search": "The learned potential PET-MAD relaxed 112 starts, which were made by bringing the free molecule down onto the face, and as that could put its centre on the slab, 72 more that were docked. It then tried 96 changes to the lowest. Another learned potential relaxed 144 more starts. DFT relaxed 5 of the proposed structures.", "known_errors": ["Against 9 binding energies of H, O and small molecules on Ru, Rh and Ir, derived from measurements, the mean absolute error was 0.33 eV (29% of the mean size) in rev-vdW-DF2, 0.49 (43%) in r²SCAN+rVV10, 0.33 (29%) in optB88-vdW and 0.29 (25%) in RPBE. In rev-vdW-DF2, all of them were too strong. RPBE's error is mostly that of NH₃ and two alkanes, which it binds too weakly or not at all. In rev-vdW-DF2, 7 differences between them of over 0.2 eV (0.61 on average) were 25% off, and 100% had the right sign. So rev-vdW-DF2 missed our pass mark (0.2 eV and 25%, with differences under 50% off and 85% right in sign). Trends between faces are barely tested. No measured case had a halogen, a precursor or a large ligand, or was on Mo or a compound.", "In all 26 whole reactions that were checked against tabulated enthalpies (of metal halides, carbonyls and RuO₄), all four methods put the way from the gaseous precursor to the film too far uphill, by a mean 1.6 to 1.9 eV a molecule (47% to 57% of the mean size). Their spread doesn't show this error, and how it's shared among the steps is unknown.", "A random 75 early fragments were searched again, about three times as hard and from another seed. In rev-vdW-DF2 that found a state over 0.1 eV lower (3% of a mean formation energy) in 6 of them, by at most 0.8 eV. The larger ones among them had had about 50 to 65 starts on PET-MAD, where later ones have 112."], "first_starts_that_became_something_else_on_PET-MAD": {"MoI2* + 2 I*": 69, "MoI* + 3 I*": 21, "MoI3* + I*": 16}, "run_times": ["a search for a fragment's poses with the learned potential PET-MAD (113 atoms): 1,768 s on 16 vCPUs (Intel Xeon).", "relaxations with a learned potential, and not DFT (113 atoms): 30 s on one shared H100.", "rev-vdW-DF2 relaxation of a slab, 6 runs (108 to 113 atoms): 56 to 2,115 s each on 16 vCPUs (AMD EPYC, Intel Xeon).", "rev-vdW-DF2 single point on a slab, with a search for lower electronic states, 2 runs (108 atoms): 35 to 473 s each on 16 vCPUs (AMD EPYC, Intel Xeon).", "r²SCAN+rVV10 single point on a slab, with a search for lower electronic states (108 atoms): 332 s on 16 vCPUs (Intel Xeon).", "optB88-vdW single point on a slab, with a search for lower electronic states (108 atoms): 247 s on 16 vCPUs (Intel Xeon).", "RPBE single point on a slab, with a search for lower electronic states (108 atoms): 180 s on 16 vCPUs (Intel Xeon)."]}